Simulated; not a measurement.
{"material": "Fm-3m NiSi₂(110) on Im-3m Ra(110)", "family": "joints between two conductors", "design": {"substrate": "Ra", "film": "NiSi2", "fit": 1}, "method": "One abrupt interface between two stoichiometric slabs in vacuum, at 0 K, with the film strained to the substrate. Indices are on the axes of each space group's standard setting. Each crystal was relaxed beforehand in r²SCAN+rVV10 in VASP. The learned potential PET-MAD ranked its faces and endings, and with D3 chose the arrangement, and but for magnetic metals and some other magnets set the film's thinning and inner displacements and each slab's far face, which DFT holds as they are. r²SCAN+rVV10 in our DFT code (PAW, 480 eV, dipole correction) relaxed up to 6 Å on each side of the interface, and the same atoms of each slab alone, for up to three pairs of endings. The values are those of the pair with the highest work of separation less the cost of its two cuts, which is the potential's less what the bare slabs gain in DFT.", "check_against_measurements": {"summary": "The works were compared with published values for 30 pairs. The 6 pairs of solid elements, whose values rest on estimated surface energies, were 0.27 J/m² off (root mean square), but the 24 of a metal on a carbide, nitride or boride, mostly measured as liquid drops and then raised by 28% (the median by which the solid metals' calculated surface energies exceed their liquids' measured surface tensions), were 1.3 J/m² too high on average, and their differences hardly beat predicting none (1.15 against 1.26 J/m²). The work functions of 41 faces, nearly all of elements, were 0.31 eV off, and 0.11 eV too low on average. Works between other compounds, and the distance, are unchecked. About a fifth of the library was added after this comparison: most of its magnets, ordered alloys and semimetals, every crystal of over 24 atoms, and those with Pr, Nd or a noble gas.", "properties": {"work of separation": {"bar": "missed, with an error in a change of 1.18 J/m², against a bar of 0.45 and 1.44 for predicting no change", "least_change_taken_as_resolved": "1.45 J/m²"}, "contact potential": {"bar": "missed, with an error in a change of 0.41 eV, against a bar of 0.30 and 0.82 for predicting no change", "least_change_taken_as_resolved": "0.45 eV"}}}, "warnings": ["Nothing tests how far the two crystals would react in time, or whether this interface could be grown. Other faces, endings or oxygen contents can give very different values."], "caution": "Some of these results are doubtful; see the notes after them.", "substrate": {"formula": "Ra", "space_group": "Im-3m", "lattice_lengths_A": [5.197, 5.197, 5.197], "face": "(110)", "cells_in_the_ending": 1, "outer_planes_before_relaxing": "Ra, Ra at 3.7 Å", "bare_work_function_eV": 2.36}, "film": {"formula": "NiSi2", "space_group": "Fm-3m", "lattice_lengths_A": [5.375, 5.375, 5.375], "face": "(110)", "cells_in_the_ending": 1, "outer_planes_before_relaxing": "NiSi₂, NiSi₂ at 1.9 Å", "on_the_relaxed_bare_face": "each element's outermost atom lies at a depth of 0.0 Å for Si and 0.1 Å for Ni", "note": "The lattice lengths are the unstrained crystal's, and the bare levels the strained film's.", "bare_work_function_eV": 4.57}, "fit": "2 cells of NiSi₂(110) on 2 of Ra(110), with [001] along [001], in 38.2 Å² and 50 atoms; the film is strained by −3.3% and −3.3% in the plane and +3.2% along its normal", "values": {"work_of_separation_J_per_m2": 1.69, "shortest_distance_across_A": 3.01, "contact_potential_eV": 2.21}, "standard_errors": {}, "definitions": {"work_of_separation_J_per_m2": "The energy to part the interface into two relaxed slabs, with the film still strained.", "shortest_distance_across_A": "The shortest distance between an atom of the substrate and one of the film.", "contact_potential_eV": "The film's work function less the substrate's, on the bare faces that join."}, "search": ["the learned potential PET-MAD, with D3's dispersion, relaxed 32 placings, and has a work of separation of 1.70 J/m² for this one", "NiSi₂ ends, before relaxing and in one cell of its face, in NiSi₂, NiSi₂ at 1.9 Å"], "other_endings": [], "bonding": "shortest distance across 3.01 Å (Ni–Ra, the film's atom first); contacts within 1.17 times their covalent radii and 0.7 Å of both atoms' shortest: Ni–Ra 7.9 per nm² at 3.01–3.72 Å, Si–Ra 20.9 per nm² at 3.43–3.60 Å", "structure": {"cell_A": [[3.0, 4.243, 0.0], [-6.001, 4.243, 0.0], [0.0, 0.0, 40.32]], "symbols": "Ra Ra Ra Ra Ra Ra Ra Ra Ni Si Si Ni Si Si Ni Si Si Ni Si Si Ni Si Si Ni Si Si Ni Si Si Ni Si Si Ni Si Si Ni Si Si Ni Si Si Ni Si Si Ni Si Si Ni Si Si", "substrate_atoms": 8, "positions_from_the_learned_potential_A": [[-4.44, 6.36, 7.27], [-6.0, 4.24, 11.17], [-4.1, 6.03, 14.97], [-2.63, 8.18, 18.71], [-2.94, 2.12, 7.27], [-1.5, 4.24, 11.17], [0.4, 6.03, 14.85], [-1.13, 3.93, 18.45], [-1.13, 3.96, 32.94], [-1.82, 6.16, 33.05], [-3.43, 3.88, 33.05], [-1.13, 7.14, 30.95], [-1.86, 2.92, 31.1], [-0.39, 5.0, 31.1], [-1.13, 3.96, 29.1], [-1.86, 6.1, 29.1], [-3.39, 3.94, 29.1], [-1.12, 7.14, 27.18], [-1.85, 2.93, 27.18], [-0.4, 4.99, 27.18], [-1.12, 3.96, 25.27], [-1.87, 6.11, 25.24], [-3.4, 3.94, 25.24], [-1.13, 7.15, 23.36], [-1.86, 2.92, 23.32], [-0.39, 5.01, 23.32], [-1.13, 3.96, 21.49], [-1.82, 6.13, 21.32], [-3.4, 3.89, 21.31], [-4.13, 6.08, 32.94], [1.18, 4.04, 33.05], [-0.43, 1.76, 33.05], [1.87, 5.02, 30.95], [-4.86, 5.04, 31.1], [-3.39, 7.12, 31.1], [-4.13, 6.08, 29.1], [1.14, 3.98, 29.1], [-0.39, 1.82, 29.1], [1.88, 5.02, 27.18], [-4.86, 5.05, 27.18], [-3.4, 7.11, 27.18], [-4.13, 6.08, 25.24], [1.15, 3.98, 25.24], [-0.38, 1.81, 25.24], [1.88, 5.02, 23.36], [-4.85, 5.06, 23.23], [-3.4, 7.1, 23.23], [-4.13, 6.08, 21.31], [1.15, 4.03, 21.32], [-0.43, 1.79, 21.31]], "relaxed_positions_A": [[-4.44, 6.36, 7.27], [-6.0, 4.24, 11.17], [-4.27, 6.19, 14.8], [-2.64, 8.21, 18.71], [-2.94, 2.12, 7.27], [-1.5, 4.24, 11.17], [0.23, 6.19, 14.76], [-1.14, 3.96, 18.53], [-1.13, 3.96, 32.98], [-1.82, 6.16, 33.09], [-3.43, 3.88, 33.09], [-1.13, 7.14, 30.99], [-1.86, 2.92, 31.14], [-0.39, 5.0, 31.14], [-1.13, 3.96, 29.14], [-1.87, 6.1, 29.14], [-3.39, 3.94, 29.14], [-1.13, 7.14, 27.22], [-1.86, 2.93, 27.22], [-0.4, 4.99, 27.22], [-1.13, 3.96, 25.31], [-1.87, 6.11, 25.26], [-3.4, 3.94, 25.26], [-1.14, 7.15, 23.38], [-1.86, 2.92, 23.34], [-0.39, 5.0, 23.34], [-1.13, 3.96, 21.54], [-1.83, 6.12, 21.32], [-3.4, 3.9, 21.32], [-4.13, 6.08, 32.98], [1.18, 4.04, 33.09], [-0.43, 1.76, 33.09], [1.87, 5.02, 30.99], [-4.86, 5.04, 31.14], [-3.4, 7.12, 31.14], [-4.13, 6.08, 29.14], [1.13, 3.97, 29.14], [-0.39, 1.82, 29.14], [1.87, 5.02, 27.22], [-4.86, 5.05, 27.22], [-3.4, 7.11, 27.22], [-4.13, 6.08, 25.27], [1.15, 3.98, 25.27], [-0.39, 1.81, 25.26], [1.88, 5.01, 23.38], [-4.85, 5.06, 23.25], [-3.41, 7.1, 23.25], [-4.13, 6.08, 21.37], [1.14, 4.02, 21.32], [-0.43, 1.8, 21.32]], "largest_force_eV_per_A": 0.052}, "notes_on_the_results": {"warnings": ["In the joined cell, through much of the slab of Ra, some distances between neighbours have changed by about 0.3 Å beyond any strain, so it may no longer have the structure that is named."]}, "run_times": ["structure search with the learned potential PET-MAD and D3 (50 atoms): 129 s on 16 vCPUs (AMD EPYC).", "r²SCAN+rVV10 relaxation of a slab in our DFT code, 2 runs (8 to 50 atoms): 52 to 1,017 s each on 16 vCPUs (AMD EPYC, Intel Xeon).", "r²SCAN+rVV10 single point of a slab in our DFT code, 2 runs (8 to 50 atoms): 29 to 448 s each on 16 vCPUs (AMD EPYC).", "r²SCAN+rVV10 relaxation of a slab in our DFT code (42 atoms): 32 s on 16 vCPUs (AMD EPYC).", "r²SCAN+rVV10 single point of a slab in our DFT code (42 atoms): 27 s on 16 vCPUs (AMD EPYC)."]}